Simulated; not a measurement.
{"formula": "Y3RhCu3", "space_group": "C2/m", "property": "optical response and colour of a metal", "method": {"name": "r²SCAN", "program": "dft", "known_error": "In our tests on 21 metals, its reflectance near 633 nm missed the measured one by 4 percentage points in the median, but by 19 to 28 in copper, TiN and AuAl₂, and in an earlier test by 38 in VN."}, "notes": ["The spectrum is that of independent particles, without local fields or spin–orbit coupling. The free electrons' damping isn't calculated, but taken as 0.1 eV. The transitions between bands are smeared by 0.1 eV, and their lifetimes, which would smooth peaks and dips, are left out.", "A reflectance is a flat surface's at normal incidence, and the colour is that of its mirror reflection in daylight. They and ε are means over polarisations. The film is free-standing and has that mean ε, and the sunlight is AM1.5G. The sphere is far smaller than the wavelength, and a value for a range is a mean over photon energy.", "r²SCAN puts the filled d bands of Cu too high, so any transitions from them begin too low, in a true metal by some tenths of an eV.", "The lowest plasmon is taken as the first energy at which ε₁ rises through zero with an ε₂ under 2, or under 5 if that zero is sharp. The strongest peak of energy loss can lie far higher. Over 8 eV ε₁ often grazes zero, so the plasmon can be many eV wide, and another zero could have counted. Its energy hasn't been tested against measurement."], "structure": {"cell": {"a": 9.994, "b": 3.93, "c": 15.004, "beta": 106.37}, "sites": [["Y", "4i", 0.0356, 0, 0.39], ["Y", "4i", 0.1068, 0, 0.9232], ["Y", "4i", 0.2458, 0, 0.2381], ["Rh", "4i", 0.2653, 0, 0.6242], ["Cu", "4i", 0.3644, 0, 0.4652], ["Cu", "4i", 0.3992, 0, 0.9241], ["Cu", "4i", 0.4697, 0, 0.7735]], "relaxed_in": "r²SCAN", "starting_structure": "a calculated one from the Alexandria database"}, "values": {"unscreened_plasma_energy_of_free_electrons_eV": 3.19, "least_unscreened_plasma_energy_over_polarisations_eV": 2.49, "polarisation_of_plasmon_and_onset": "in the direction in which the crystal conducts best", "lowest_plasmon_eV": 12.62, "interband_onset_eV": null, "reflectance_percent": {"450 nm": 50, "550 nm": 55, "633 nm": 57, "650 nm": 57}, "permittivity_at_633_nm": {"ε1": -4.4, "ε2": 18}, "interband_ε2": {"0.5 eV": 77, "0.75 eV": 45, "1 eV": 34, "1.25 eV": 25, "1.5 eV": 22, "2 eV": 17, "3 eV": 10, "5 eV": 5.6}, "plasmonic_quality_−ε1/ε2_at_633_nm": 0.25, "colour_CIELAB": {"L*": 79, "a*": 0, "b*": 5, "C*": 5}, "sunlight_absorbed_by_an_opaque_piece_percent": 40, "daylight_through_a_10_nm_film_percent": 29, "width_of_hyperbolic_range_eV": 0.0, "absorption_of_a_small_sphere_in_water_um2_per_um3": {"400 to 700 nm": 20, "700 to 1350 nm": 6.0}, "mean_interband_ε2_from_800_to_2500_nm": 37}, "ground_state": {"method": "r²SCAN", "program": "dft", "energy_above_hull_meV_per_atom": 62, "magnetic_order": "none"}, "notes_on_the_results": {"notes": ["The free electrons' plasma energy is 3.19 eV (3.8 along b, 3.2 nearly perpendicular to the ab plane and 2.5 at 8° from a). The plasmon is given for light polarised in the direction in which the crystal conducts best. With the transitions between bands, the lowest plasmon lies at 12.62 eV, where that polarisation's ε₁ rises through zero and ε₂, with the free electrons' part, is 0.78.", "For light polarised in the direction in which the crystal conducts best, the ε₂ of the transitions between bands is already over 1 at 0.3 eV, the lowest energy that is looked at, so no onset is given. A clear window, in which it stays under 1 just above the plasmon, is looked for only where the plasmon lies under 5 eV.", "At 633 nm, depending on the polarisation, the reflectance runs from 55 to 61%, a contrast of 6 points.", "The absorption of a small sphere of it in water has no strong, clear peak between 0.5 and 5 eV, but rises to 90 μm² per μm³ by 5 eV. The sphere's plasmon needs ε₁ near −3.5 and a small ε₂.", "From 5.99 eV to 6.61 eV, ε₁ is negative for one polarisation and positive for another, and that is the widest of several such stretches. But to count as hyperbolic it has to be larger in size than ε₂ in both, and no such range is 0.05 eV wide. Within that stretch it comes nearest at 6.28 eV, where ε is −2.1 + 4.1i at 8° from a and 0.96 + 4.0i nearly perpendicular to the ab plane."]}, "run_times": {"this_property": ["r²SCAN single point with independent-particle optics (14 atoms, 225 k-points, 231 bands, k·p interpolation between the k-points): 1.7 min on 16 vCPUs (Intel Xeon)."]}}